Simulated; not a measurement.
{"formula": "Sr2IrAl3", "space_group": "P6_3/mmc", "property": "relaxed structure and formation energy", "method": {"name": "r²SCAN", "program": "dft", "known_error": "On alloys and other crystals with few anions or none in our tests, it missed measured formation enthalpies by 0.05 eV per atom and volumes by 1.5% on average. Its competing phases and elements may have used any of our builds. Put on one zero, their energies agreed within 0.13 meV per atom in nine of ten, but about one magnetic run in fifty ended in another state."}, "notes": ["A learned potential took the relaxation's first steps, and DFT finished it. No distortion of lower symmetry was looked for, except any that an order of spins or orbitals brings, so the crystal may be unstable against one.", "The values with spin–orbit coupling rest on a further run, with no atom moved. All the others leave it out.", "The hull is built from a list of measured and predicted phases of these elements, in the same method. Most of those were relaxed by a learned potential and then loosely by DFT, which in a few left the potential's cell as it was.", "In our tests the cohesive energies of 22 transition metals missed by 0.4 eV per atom on average, and a compound carries its elements' errors in proportion.", "The states at the Fermi level are averaged over about 0.1 eV.", "The formation energy is relative to fcc Sr (ferromagnetic in r²SCAN, unlike the real metal; the moments lower that metal by about 8 meV per Sr atom), fcc Ir and fcc Al.", "Our list of phases has no other structure of this formula, so none was compared."], "values": {"formation_energy_eV_per_atom": -0.505, "energy_above_hull_meV_per_atom": 68, "cohesive_energy_eV_per_atom": 4.09, "band_gap_eV": 0.0, "states_at_fermi_level_per_eV_per_atom": 0.51, "unenhanced_sommerfeld_coefficient_mJ_per_K2_per_mol_of_atoms": 1.21, "density_g_per_cm3": 5.68, "volume_Å3_per_atom": 21.85, "magnetic_order": "none", "formation_energy_with_spin_orbit_eV_per_atom": -0.504, "band_gap_with_spin_orbit_eV": 0.0, "states_at_fermi_level_with_spin_orbit_per_eV_per_atom": 0.48, "dimensions_of_bonding": 3, "is_polar": false, "nearest_neighbours_Å": {"Al–Al": 2.66, "Ir–Al": 2.68, "Sr–Al": 3.23}, "neighbours": {"Sr": "9 Al (3 at 3.23 and 6 at 3.42 Å), 3 Ir at 3.42 Å and 4 Sr at 3.50 Å", "Ir": "6 Al at 2.68 Å and 6 Sr at 3.42 Å [icosahedron]", "Al": "4 Al (2 at 2.66 and 2 at 3.21 Å), 2 Ir at 2.68 Å and 6 Sr (2 at 3.23 and 4 at 3.42 Å) [icosahedron]"}, "lowest_mixture_of_other_formulas": [{"formula": "Sr2Ir3Al9", "space_group": "Cmcm", "share_of_atoms": 0.778, "formation_energy_eV_per_atom": -0.737, "structure_is_by_analogy": true}, {"formula": "Sr", "share_of_atoms": 0.222}], "energy_above_that_mixture_meV_per_atom": 68}, "structure": {"cell": {"a": 5.867, "c": 8.795}, "sites": [["Sr", "4f", "1/3", "2/3", 0.0509], ["Ir", "2a", 0, 0, 0], ["Al", "6h", 0.849, 0.698, 0.25]], "relaxed_in": "r²SCAN", "before_relaxation": {"source": "a calculated one from the Alexandria database", "space_group": "P6_3/mmc", "cell": {"a": 5.857, "c": 8.871}, "sites": [["Sr", "4f", "1/3", "2/3", 0.0512], ["Ir", "2a", 0, 0, 0], ["Al", "6h", 0.8468, 0.6936, 0.25]]}}, "notes_on_the_results": {"notes": ["No moments survive from a start with parallel spins."]}, "run_times": {"relaxation_and_ground_state": ["The learned potential PET-MAD, first guess at the structure, which DFT may not use (12 atoms): 10 s on 4 vCPUs (Intel Xeon).", "r²SCAN single point, 4 runs (12 atoms): from 6 s (144 k-points, light settings) to 16 s (486 k-points) on 4 vCPUs (Intel Xeon), summing to 48 s.", "r²SCAN relaxation (12 atoms, 245 k-points, 5 steps): 7 s on 16 vCPUs (Intel Xeon).", "r²SCAN single point with band energies (12 atoms, 245 k-points, bands at 100 k-points): 6 s on 16 vCPUs (Intel Xeon).", "r²SCAN single point with density of states (12 atoms, 100 k-points, 800-point k-mesh for the density of states): 9 s on 4 vCPUs (Intel Xeon).", "r²SCAN+SOC single point with density of states (12 atoms, 100 k-points, 800-point k-mesh for the density of states): 10 s on 16 vCPUs (AMD EPYC).", "Together these used 11 vCPU-minutes."]}}